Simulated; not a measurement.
{"molecule": "PH2(NHMe)", "what": "The cross section and rate for the ionisation of (methylamino)phosphine by electrons, with its polarisability, in the gas", "formula": "CH6NP", "ligands": {"NHMe": "methylamido"}, "about": "Each species is calculated as one molecule in vacuum, in its lowest form found. Molecules are chosen to fill series, and some have never been made.", "series": ["The ions of MH2(NHMe), in the gas", "The ions of P(NHMe)X2, in the gas", "The ions of PH2X, in the gas", "The ions of PH₃₋ₙ(NHMe)ₙ, in the gas"], "method": {"structure": "The lowest form found of the neutral, a singlet, from starts that the learned potential OrbMol-v2 proposed. It was relaxed in ωB97X-D3(BJ), in PySCF.", "cross_section": "The binary-encounter-Bethe (BEB) model of Kim and Rudd (Phys. Rev. A 50, 3954), a formula with no fitted constant, on the binding and kinetic energies of Hartree–Fock orbitals from PySCF 2.15.1. Those are in def2-TZVP. The level with the largest share (97%) of the orbital that ωB97X-D3(BJ)'s ion lacks is moved to ωB97M-V's vertical ionisation energy, as is any that lies above that, and the others keep Hartree–Fock's energies, which are often too deep. The rates depend strongly on those levels, so they're rougher than the peak. It's the total over all the ions that a collision gives, but leaves out excitation followed by autoionisation. Orbitals of like energies are listed together. Atoms beyond Ne have that basis uncontracted, and SBKJC core potentials, after Huo and Kim (Chem. Phys. Lett. 319, 576). Ionisation from those cores is left out.", "on_G₀W₀'s_levels": "The same sum, on ωB97X-D3(BJ)'s orbitals in that basis, with their binding energies from PySCF's G₀W₀ (density-fitted, by analytic continuation), and with no level moved. Each estimates a band of the photoelectron spectrum, without spin–orbit coupling, though beyond about 20 eV a real band often breaks up into satellites. Levels that DFT puts deeper than 40 eV only keep DFT's energies, and are marked so. A level's make-up is Löwdin's, in the free atoms' orbitals.", "dipole_and_polarisability": "ωB97M-V without its VV10 term, in PySCF, with all electrons in x2c-TZVPPall and diffuse functions. The polarisability is the electronic part alone, from the dipole in small static fields."}, "checks_against_measurements": ["On 13 measured peak cross sections of main-group molecules (etchants, CO2 and halides of Si, Ga, Ge and Sn), BEB on Hartree–Fock's levels is off by a mean of 1.54 Å² (20.6%), and it misses the limits that were set beforehand (20% in values, 50% in their differences, and 85% of those with the right sign). Its mean signed error is -9.8%, and its largest is 3.71 Å². Its differences between related molecules are 38% off, and 10 of the 11 that are clearly not zero have the right sign. On those 13, BEB on G₀W₀'s levels is off by 22.7%, and misses the limits too. On 7 more (alcohols, oxides of nitrogen and C2H2), which are too few to judge, the two are off by 12.5% and 20.6%, or 16.1% and 19.5% with a rough value for SiMe4.", "The rates, and the cross sections away from the peak, aren't checked.", "On 240 measured photoelectron bands up to 20 eV, of 50 small closed-shell molecules with no metal (matched in order), G₀W₀ is off by a mean of 0.24 eV (1.6%) and at most 1.0 eV, which passes the limit of 3% that was set beforehand. On 58 measured first bands of closed shells, many with heavy atoms, G₀W₀ is off by a mean of 0.15 eV (1.3%) and at most 0.5 eV, which passes the limit of 3% that was set beforehand. Radicals' aren't checked.", "On 16 measured polarisabilities (of hydrides, halides, three metallocenes and OsO4), ωB97M-V is off by a mean of 0.31 Å³ (3.6%), which passes the limit of 6% that was set beforehand, as do its trends. It had no case like this one, so this counts as unchecked."], "vertical_ionisation_energy_eV": {"ωB97M-V": 9.34, "PBE0-D3(BJ)": 9.21, "r²SCAN-D4": 9.1, "B2GP-PLYP-D3(BJ)": 9.34, "CCSD(T)": 9.41}, "Hartree–Fock_orbitals_[binding_eV,kinetic_eV,electrons]": [[9.9, 18.0, 2], [10.4, 39.6, 2, "moved to the ionisation energy"], [13.9, 22.5, 2], [14.3, 28.6, 2], [16.1, 32.6, 2], [16.4, 26.2, 2], [17.6, 31.8, 2], [22.1, 20.8, 2], [25.1, 34.0, 2], [32.4, 45.6, 2], [306.2, 436.0, 2], [423.2, 601.8, 2]], "BEB_cross_section_Å²": {"10 eV": 0.109, "12 eV": 0.765, "15 eV": 1.76, "20 eV": 3.81, "30 eV": 6.8, "50 eV": 9.13, "70 eV": 9.52, "100 eV": 9.13, "200 eV": 7.08, "500 eV": 4.08, "1000 eV": 2.45}, "its_peak": {"eV": 70, "Å²": 9.52}, "BEB_rate_coefficient_for_Maxwellian_electrons_m³_per_s": {"kT = 2 eV": {"value": 3.5e-16, "with_the_methods'_highest_and_lowest_ionisation_energies": [3.4e-16, 3.7e-16]}, "kT = 3 eV": {"value": 2.5e-15, "with_the_methods'_highest_and_lowest_ionisation_energies": [2.4e-15, 2.6e-15]}, "kT = 5 eV": {"value": 1.5e-14, "with_the_methods'_highest_and_lowest_ionisation_energies": [1.4e-14, 1.5e-14]}, "kT = 10 eV": {"value": 7e-14, "with_the_methods'_highest_and_lowest_ionisation_energies": [7e-14, 7.1e-14]}}, "on_G₀W₀'s_levels": {"G₀W₀_levels_[binding_eV,kinetic_eV,electrons,make-up]": [[9.6, 38.0, 2, "61% N 2p, 21% H 1s"], [9.8, 21.6, 2, "62% P 3p"], [13.3, 23.8, 2, "45% H 1s, 29% P 3p"], [13.6, 27.7, 2, "40% H 1s, 29% C 2p"], [15.1, 32.3, 2, "33% N 2p, 28% C 2p"], [15.4, 26.6, 2, "42% C 2p, 28% H 1s"], [16.4, 32.7, 2, "36% N 2p, 27% C 2p"], [20.1, 22.8, 2, "32% H 1s, 31% P 3s"], [22.5, 33.5, 2, "32% C 2s, 29% H 1s"], [28.0, 45.9, 2, "50% N 2s"], [280.2, 435.5, 2, "99% C 1s", "DFT's"], [392.1, 601.4, 2, "100% N 1s", "DFT's"]], "BEB_cross_section_Å²": {"10 eV": 0.0871, "12 eV": 0.711, "15 eV": 1.78, "20 eV": 4.06, "30 eV": 7.31, "50 eV": 9.76, "70 eV": 10.1, "100 eV": 9.7, "200 eV": 7.5, "500 eV": 4.3, "1000 eV": 2.58}, "its_peak": {"eV": 68, "Å²": 10.1}, "BEB_rate_coefficient_for_Maxwellian_electrons_m³_per_s": {"kT = 2 eV": 3.4e-16, "kT = 3 eV": 2.5e-15, "kT = 5 eV": 1.5e-14, "kT = 10 eV": 7.5e-14}, "agreement": "Its first level, at 9.59 eV, is 3% above ωB97M-V's vertical ionisation energy. Its peak is 7% above that on Hartree–Fock's levels, and its rate at kT = 3 eV is 1% above theirs."}, "in_ωB97M-V": {"dipole_moment_D": 1.51, "mean_polarisability_Å³": 7.53}, "atoms_in_ωB97X-D3(BJ)_Å": "P 0.000 0.000 0.000; H 0.544 0.288 1.278; H 1.294 -0.130 -0.592; C 0.531 2.649 -0.520; N -0.444 1.574 -0.449; H 0.034 3.591 -0.763; H 1.319 2.464 -1.264; H 1.011 2.763 0.456; H -1.140 1.599 -1.177", "run_times": ["ωB97X-D3(BJ) relaxations of a neutral species, with its vibrations, and its single points in four functionals and with spin–orbit coupling, and its ions at that structure, its Hartree–Fock orbitals and its dipole in small fields, in PySCF (9 atoms): 249 s on 4 vCPUs (AMD EPYC).", "ωB97X-D3(BJ) single points of a neutral and its cation, with the neutral's Hartree–Fock orbitals and G0W0 levels, in PySCF (9 atoms): 34 s on 4 vCPUs (AMD EPYC)."]}